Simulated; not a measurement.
{"series": "Adatoms on Al(111) with Cu in a quarter of its top layer", "what_changes": "the adatom", "about": "These values are gathered from the members' own records, and the series may have further members that aren't given here. A pair of members is compared in the methods that have both. The methods disagree on it if two put it in opposite orders, each by more than any stated margin, and it's otherwise too close to tell if one is within that margin. Signs are counted likewise. A percentage is null where the mean size is within the margin. Agreement between methods doesn't show that they're right.", "quantities": [{"quantity": "barrier for hopping, in the easiest direction, in eV", "methods_and_checks": ["Plane-wave PAW in the DFT code. Sites and paths were searched on a learned potential that was corrected to each member's first method, and were converged in every semilocal one, while any hybrid's values are single points. A barrier for hopping is the highest saddle on the lowest route that was found from the adatom's lowest site to a copy of it, less that site's energy. On flat faces, mostly of metals, r²SCAN+rVV10's barriers have a median error of 26% against 87 measurements, which misses our mark of 20%. No strained, capped, alloyed or partly covered metal was among them."], "members": [{"member": "Al", "r²SCAN+rVV10": 0.698, "PBEsol": 0.815, "RPBE": 0.546}, {"member": "Cu", "note": "Its own record lists a doubt.", "r²SCAN+rVV10": 0.831, "PBEsol": 0.931, "RPBE": 0.539}], "agreement": {"margin": 0.02, "all methods": {"on_each_member's_sign": {"agree": 2, "disagree": 0}, "on_each_pair's_order": {"agree": 0, "disagree": 0, "too_close_to_tell": 1}}, "PBEsol against r²SCAN+rVV10": {"on_each_member's_sign": {"agree": 2, "disagree": 0}, "on_each_pair's_order": {"agree": 1, "disagree": 0}, "mean_difference": 0.109, "mean_absolute_difference_as_percent_of_the_mean_size": 14.2, "mean_absolute_difference_in_changes_between_members_as_percent_of_their_mean_size": 12.8}, "RPBE against r²SCAN+rVV10": {"on_each_member's_sign": {"agree": 2, "disagree": 0}, "on_each_pair's_order": {"agree": 0, "disagree": 0, "too_close_to_tell": 1}, "mean_difference": -0.222, "mean_absolute_difference_as_percent_of_the_mean_size": 29.0, "mean_absolute_difference_in_changes_between_members_as_percent_of_their_mean_size": 105.3}}}, {"quantity": "barrier for exchange with a surface atom, in eV", "methods_and_checks": ["Plane-wave PAW in the DFT code. Sites and paths were searched on a learned potential that was corrected to each member's first method, and were converged in every semilocal one, while any hybrid's values are single points. In an exchange the adatom takes a surface atom's place, and that atom becomes the adatom. On flat faces, mostly of metals, r²SCAN+rVV10's barriers have a median error of 26% against 87 measurements, which misses our mark of 20%. No strained, capped, alloyed or partly covered metal was among them."], "members": [{"member": "Al", "r²SCAN+rVV10": 0.419, "PBEsol": 0.338, "RPBE": 0.349}, {"member": "Co", "note": "Its own record lists a doubt, and the adatom is only metastable on the surface. A rearranged structure has an adsorption energy of -4.94 eV in r²SCAN+rVV10.", "r²SCAN+rVV10": 0.081}, {"member": "Cu", "note": "Its own record lists a doubt.", "r²SCAN+rVV10": 0.326, "PBEsol": 0.314, "RPBE": 0.339}], "agreement": {"margin": 0.02, "all methods": {"on_each_member's_sign": {"agree": 2, "disagree": 0}, "on_each_pair's_order": {"agree": 0, "disagree": 0, "too_close_to_tell": 1}}, "PBEsol against r²SCAN+rVV10": {"on_each_member's_sign": {"agree": 2, "disagree": 0}, "on_each_pair's_order": {"agree": 1, "disagree": 0}, "mean_difference": -0.0465, "mean_absolute_difference_as_percent_of_the_mean_size": 12.5, "mean_absolute_difference_in_changes_between_members_as_percent_of_their_mean_size": 74.2}, "RPBE against r²SCAN+rVV10": {"on_each_member's_sign": {"agree": 2, "disagree": 0}, "on_each_pair's_order": {"agree": 0, "disagree": 0, "too_close_to_tell": 1}, "mean_difference": -0.0285, "mean_absolute_difference_as_percent_of_the_mean_size": 11.1, "mean_absolute_difference_in_changes_between_members_as_percent_of_their_mean_size": 89.2}}}, {"quantity": "adsorption energy, in eV", "methods_and_checks": ["Plane-wave PAW in the DFT code. Sites and paths were searched on a learned potential that was corrected to each member's first method, and were converged in every semilocal one, while any hybrid's values are single points. An adsorption energy is from the clean slab and the free atom, and is negative where the atom binds. Against 26 measured adsorption energies of metal atoms, nearly all on metals, r²SCAN+rVV10's median error is 26% (0.53 eV; always guessing the measured median gives 15%), and it binds too strongly in 21. That misses our mark of 10%."], "members": [{"member": "Al", "r²SCAN+rVV10": -3.348, "PBEsol": -3.565, "RPBE": -2.81}, {"member": "Co", "note": "Its own record lists a doubt, and the adatom is only metastable on the surface. A rearranged structure has an adsorption energy of -4.94 eV in r²SCAN+rVV10.", "r²SCAN+rVV10": -3.005, "PBEsol": -4.178, "RPBE": -3.075}, {"member": "Cu", "note": "Its own record lists a doubt.", "r²SCAN+rVV10": -3.725, "PBEsol": -3.886, "RPBE": -2.778}, {"member": "Mo", "note": "Its own record lists a doubt, and the adatom is only metastable on the surface. A rearranged structure has an adsorption energy of -5.71 eV in r²SCAN+rVV10.", "r²SCAN+rVV10": -3.451, "PBEsol": -4.732, "RPBE": -3.383}, {"member": "W", "note": "Its own record lists a doubt, and the adatom is only metastable on the surface. A rearranged structure has an adsorption energy of -7.39 eV in r²SCAN+rVV10.", "r²SCAN+rVV10": -3.423, "PBEsol": -4.035, "RPBE": -3.237}], "agreement": {"margin": 0.02, "all methods": {"on_each_member's_sign": {"agree": 5, "disagree": 0}, "on_each_pair's_order": {"agree": 4, "disagree": 6}}, "PBEsol against r²SCAN+rVV10": {"on_each_member's_sign": {"agree": 5, "disagree": 0}, "on_each_pair's_order": {"agree": 5, "disagree": 5}, "mean_difference": -0.689, "mean_absolute_difference_as_percent_of_the_mean_size": 20.3, "mean_absolute_difference_in_changes_between_members_as_percent_of_their_mean_size": 207.1}, "RPBE against r²SCAN+rVV10": {"on_each_member's_sign": {"agree": 5, "disagree": 0}, "on_each_pair's_order": {"agree": 5, "disagree": 5}, "mean_difference": 0.334, "mean_absolute_difference_as_percent_of_the_mean_size": 10.7, "mean_absolute_difference_in_changes_between_members_as_percent_of_their_mean_size": 162.3}}}]}